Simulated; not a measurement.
{"formula": "Sc3Bi2Te", "space_group": "C2/m", "property": "surface energy and work function", "of": {"face": "(1 0 -1)", "termination": "Sc3Bi2Te, with Sc3Bi2Te at 2.97 Å beneath it as cut"}, "method": {"name": "r²SCAN+rVV10 on a slab", "program": "dft", "known_error": "In our r²SCAN tests, work functions were 0.2 eV too low on average and up to 0.7 (37 faces of 16 crystals), and five elements' mean surface energies within 21% of measurement; compounds' are untested."}, "notes": ["The surface stress is rough: in our test on one face of a metal, it went from 0.8 to 1.9 N/m with the mesh and the thickness.", "The cut breaks 7.5 Sc–Bi (2.96 to 2.98 Å) and 3.8 Sc–Te (2.99 Å) bonds per nm², for the two new faces together.", "The slab is bare and stoichiometric. A learned potential (PET-OMat) chose its cut and starting positions, from which r²SCAN+rVV10 relaxed it. A reconstruction may have been missed, and no other thickness was tried.", "The values leave out spin–orbit coupling."], "values": {"surface_energy_J_per_m2": 0.59, "work_function_eV": 3.71, "tensile_surface_stress_averaged_over_directions_N_per_m": 1.5, "outer_atoms_move_out_from_slab_middle_A": {"Sc": -0.24, "Bi": 0.25, "Te": 0.12}}, "structure": {"cell": {"a": 7.278, "b": 12.61, "c": 7.28, "beta": 109.48}, "sites": [["Sc", "4i", 0.2524, 0, 0.7517], ["Sc", "8j", 0.2502, 0.1658, 0.2478], ["Bi", "2a", 0, 0, 0], ["Bi", "2d", 0, 0.5, 0.5], ["Bi", "4g", 0, 0.3329, 0], ["Te", "4h", 0, 0.1666, 0.5]], "relaxed_in": "r²SCAN+rVV10", "starting_structure": "a calculated one from the Alexandria database", "slab": {"atoms": 48, "thickness_A": 11.9, "surface_cell": {"a": 8.4, "b": 12.61, "gamma": 90.0}}}, "ground_state": {"method": "r²SCAN+rVV10", "program": "dft", "energy_above_hull_meV_per_atom": 20, "magnetic_order": "none"}, "run_times": {"this_property": ["The learned potential PET-OMat, first guess at the structure, which DFT may not use (12 atoms): 8 s on 4 vCPUs (AMD EPYC).", "The learned potential PET-OMat, screening and relaxations of candidate slabs, 3 runs (at most 112 atoms): from 30 s (1 face) to 3.9 min (17 faces) on 16 vCPUs, summing to 4.9 min.", "r²SCAN+rVV10 relaxation in a fixed cell, 3 runs (cell with vacuum, 4 steps): from 30 s (24 atoms, 25 k-points) to 89 s (48 atoms, 16 k-points) on 16 vCPUs (AMD EPYC), summing to 2.8 min.", "r²SCAN+rVV10 single point, 4 runs: from 40 s (12 atoms, 704 k-points) to 81 s (12 atoms, 770 k-points) on 16 vCPUs (AMD EPYC), summing to 4.0 min.", "r²SCAN+rVV10 single point, 2 runs: 4 s (12 atoms, 660 k-points) and 5 s (48 atoms, 30 k-points, cell with vacuum) on one H100 GPU.", "Together these used 3.1 vCPU-hours and 9 s of an H100.", "These runs were for 3 cuts of its faces together."]}}